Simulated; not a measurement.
{"formula": "Co2Si3P", "space_group": "P-4m2", "property": "relaxed structure and formation energy", "method": {"name": "r²SCAN", "program": "dft", "known_error": "On alloys and other crystals with few anions or none in our tests, it missed measured formation enthalpies by 0.05 eV per atom and volumes by 1.5% on average. Its competing phases and elements may have used any of our builds. Put on one zero, their energies agreed within 0.13 meV per atom in nine of ten, but about one magnetic run in fifty ended in another state."}, "notes": ["A learned potential took the relaxation's first steps, and DFT finished it. No distortion of lower symmetry was looked for, except any that an order of spins or orbitals brings, so the crystal may be unstable against one.", "The hull is built from a list of measured and predicted phases of these elements, in the same method. Most of those were relaxed by a learned potential and then loosely by DFT, which in a few left the potential's cell as it was.", "In our tests the cohesive energies of 22 transition metals missed by 0.4 eV per atom on average, and a compound carries its elements' errors in proportion.", "The states at the Fermi level are averaged over about 0.1 eV.", "A label such as Si1 counts that element's sites, in the structure's order.", "Our list of phases has no other structure of this formula, so none was compared.", "r²SCAN puts the magnetic metals Cr, Fe and Co too low in energy beside many of their compounds, so one that has been made can seem unstable, most of all where that element is among its competing phases. In our tests, the formation energies of CoSb, Co₂P, Zr₂Co, HfCo₂, FeGe, FeSi and Cr₃Si lay about 0.1 to 0.2 eV per atom above measured ones, but those of Pt's alloys with Cr or Fe (CrPt₃, FePt, FePt₃ and Fe₃Pt) lay about as far below."], "values": {"formation_energy_eV_per_atom": -0.37, "energy_above_hull_meV_per_atom": 64, "cohesive_energy_eV_per_atom": 4.84, "band_gap_eV": 0.0, "states_at_fermi_level_per_eV_per_atom": 0.25, "unenhanced_sommerfeld_coefficient_mJ_per_K2_per_mol_of_atoms": 0.59, "density_g_per_cm3": 5.21, "volume_Å3_per_atom": 12.38, "magnetic_order": "none", "dimensions_of_bonding": 3, "is_polar": false, "nearest_neighbours_Å": {"Co–P": 2.27, "Co–Si": 2.27}, "neighbours": {"Co": "6 Si (2 at 2.27 and 4 at 2.32 Å) and 2 P at 2.27 Å", "Si1": "4 Co at 2.32 Å, 2 P at 2.65 Å and 4 Si at 2.65 Å", "Si2": "4 Co at 2.32 Å and 6 Si at 2.65 Å", "Si3": "4 Co at 2.27 Å, 2 Si at 2.65 Å and 4 P at 2.65 Å", "P": "4 Co at 2.27 Å and 6 Si at 2.65 Å"}, "shortest_distances_of_other_pairs_Å": {"Co–Co": 3.69}, "lowest_mixture_of_other_formulas": [{"formula": "CoSi2", "space_group": "Fm-3m", "share_of_atoms": 0.667, "formation_energy_eV_per_atom": -0.401, "structure_is_from": "the Materials Project"}, {"formula": "CoP3", "space_group": "Im-3", "share_of_atoms": 0.222, "formation_energy_eV_per_atom": -0.511, "structure_is_from": "the Materials Project"}, {"formula": "CoSi", "space_group": "P2_13", "share_of_atoms": 0.111, "formation_energy_eV_per_atom": -0.479, "structure_is_from": "the Materials Project"}], "energy_above_that_mixture_meV_per_atom": 64}, "structure": {"cell": {"a": 3.746, "c": 5.294}, "sites": [["Co", "2g", 0, 0.5, 0.258], ["Si", "1a", 0, 0, 0], ["Si", "1b", 0.5, 0.5, 0], ["Si", "1c", 0.5, 0.5, 0.5], ["P", "1d", 0, 0, 0.5]], "relaxed_in": "r²SCAN", "before_relaxation": {"source": "a calculated one from the Open Quantum Materials Database", "space_group": "P-4m2", "cell": {"a": 3.774, "c": 5.339}, "sites": [["Co", "2g", 0, 0.5, 0.2572], ["Si", "1a", 0, 0, 0], ["Si", "1b", 0.5, 0.5, 0], ["Si", "1c", 0.5, 0.5, 0.5], ["P", "1d", 0, 0, 0.5]]}}, "notes_on_the_results": {"notes": ["Through its 2 P, Si1 shares corners with 10 Si (Si–P–Si 90 to 180°). Through its 4 P, Si3 shares edges with 4 Si, and corners with 12 Si (Si–P–Si 90 to 180°). That count leaves out Co.", "The formation energy is relative to ferromagnetic fcc Co (lower in r²SCAN than its usual form), diamond Si and black P (measured enthalpies usually start from red P or else from white P, which lies higher).", "No lower state came from starting with parallel or opposed spins."]}, "run_times": {"relaxation_and_ground_state": ["The learned potential PET-OMat, first guess at the structure, which DFT may not use (6 atoms): 9 s on 4 vCPUs (AMD EPYC).", "r²SCAN single point, 12 runs: from 5 s (6 atoms, 512 k-points, light settings) to 14 s (12 atoms, 245 k-points, spin-polarised, light settings) on 4 vCPUs, summing to 1.8 min.", "r²SCAN relaxation (6 atoms, 490 k-points, 5 steps): 12 s on 4 vCPUs (Intel Xeon).", "r²SCAN single point with band energies (6 atoms, 576 k-points, bands at 270 k-points): 14 s on 4 vCPUs (Intel Xeon).", "Together these used 9.6 vCPU-minutes."]}}